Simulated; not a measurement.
{"formula": "AlAs", "space_group": "P6_3/mmc", "property": "surface energy and work function", "of": {"face": "(0 0 0 1)", "termination": "half a plane of As, with Al at 1.48 Å beneath it as cut"}, "method": {"name": "r²SCAN on a slab", "program": "dft", "known_error": "In our r²SCAN tests, work functions were 0.2 eV too low on average and up to 0.7 (37 faces of 16 crystals), and five elements' mean surface energies within 21% of measurement; compounds' are untested."}, "notes": ["The surface stress is rough: in our test on one face of a metal, it went from 0.8 to 1.9 N/m with the mesh and the thickness.", "The cut leaves half of one plane on each side, and a face that ends in a whole plane can have very different values.", "The cut breaks 24.5 Al–As (2.63 Å) and 8.2 Al–Al (2.95 Å) bonds per nm², for the two new faces together.", "The slab is bare and stoichiometric. A learned potential (PET-OMat) chose its cut and starting positions, from which r²SCAN relaxed it. A reconstruction may have been missed, and no other thickness was tried.", "The remaining notes are on the crystal's structure and ground state.", "A real form can lie above another if it is made at high pressure or temperature. DFT can also misrank two forms, as r²SCAN puts rutile above anatase, and hcp Co above bcc."], "values": {"surface_energy_J_per_m2": 0.82, "work_function_eV": 5.47, "tensile_surface_stress_averaged_over_directions_N_per_m": 0.6, "outer_atoms_move_out_from_slab_middle_A": {"As": 0.11}}, "structure": {"cell": {"a": 3.761, "c": 5.902}, "sites": [["Al", "2a", 0, 0, 0], ["As", "2c", "1/3", "2/3", 0.25]], "relaxed_in": "r²SCAN", "starting_structure": "a calculated one from the Materials Project", "slab": {"atoms": 24, "thickness_A": 17.7, "surface_cell": {"a": 3.76, "b": 6.51, "gamma": 90.0}}}, "ground_state": {"method": "r²SCAN", "program": "dft", "energy_above_hull_meV_per_atom": 318, "magnetic_order": "none"}, "notes_on_the_results": {"notes": ["The remaining notes are on the crystal's structure and ground state.", "The crystal lies 318 meV per atom above another structure of this formula, a measured one (COD 1540257) in space group F-43m."]}, "run_times": {"this_property": ["The learned potential PET-OMat, first guess at the structure, which DFT may not use (4 atoms): 11 s on 4 vCPUs (AMD EPYC).", "The learned potential PET-OMat, screening and relaxations of candidate slabs, 3 runs (at most 112 atoms): from 48 s (1 face) to 5.3 min (13 faces) on 16 vCPUs (AMD EPYC), summing to 7.0 min.", "r²SCAN relaxation in a fixed cell (48 atoms, 30 k-points, cell with vacuum, 6 steps): 1.8 min on 16 vCPUs (Intel Xeon).", "r²SCAN relaxation in a fixed cell (40 atoms, 35 k-points, cell with vacuum, 7 steps): 5 s on one H100 GPU.", "r²SCAN single point (48 atoms, 64 k-points, cell with vacuum): 5 s on one H100 GPU.", "r²SCAN single point, 2 runs (8 atoms): 48 s (1,600 k-points) and 54 s (1,472 k-points) on 4 vCPUs (Intel Xeon Platinum 8488C).", "r²SCAN single point (40 atoms, 80 k-points, cell with vacuum): 2.0 min on 16 vCPUs (Intel Xeon).", "r²SCAN relaxation in a fixed cell, 2 runs (cell with vacuum, 7 steps): 37 s (20 atoms, 70 k-points) and 50 s (24 atoms, 60 k-points) on 16 vCPUs (AMD EPYC).", "r²SCAN single point, 3 runs: from 12 s (8 atoms, 1,485 k-points) to 32 s (24 atoms, 135 k-points, cell with vacuum) on 16 vCPUs (AMD EPYC), summing to 73 s.", "r²SCAN single point (4 atoms, 3,000 k-points): 24 s on 4 vCPUs (AMD EPYC).", "Together these used 3.7 vCPU-hours and 10 s of an H100.", "These runs were for 4 cuts of its faces together."]}}